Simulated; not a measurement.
{"formula": "Ni(OH)Cl", "space_group": "R3m", "property": "relaxed structure and formation energy", "method": {"name": "r²SCAN+U+rVV10 (U = 2.4 eV on Ni)", "program": "dft", "known_error": "On oxides and halides with a U in our tests, it missed measured formation enthalpies by 0.03 eV per atom and volumes by 2% on average. Its competing phases and elements may have used any of our builds. Put on one zero, their energies agreed within 0.13 meV per atom in nine of ten, but about one magnetic run in fifty ended in another state."}, "notes": ["A learned potential took the relaxation's first steps, and DFT finished it. No distortion of lower symmetry was looked for, except any that an order of spins or orbitals brings, so the crystal may be unstable against one.", "The hull is built from a list of measured and predicted phases of these elements, in the same method. Most of those were relaxed by a learned potential and then loosely by DFT, which in a few left the potential's cell as it was.", "The energies of the metals with a U, and of O₂, F₂ and Cl₂, each have a shift that is fitted to measured formation enthalpies.", "The formation energy leaves out zero-point energy, which matters with so much hydrogen.", "The formation energy is relative to Ni's fitted energy, O₂'s fitted energy, H₂ molecules and Cl₂'s fitted energy.", "Its gap is called direct or indirect in the zone of the magnetic cell, which is twice as large as the crystal's primitive cell and folds its bands.", "In our tests on oxides of divalent Mn or Ni, the gap in r²SCAN with a U was mostly too narrow, by up to 1.8 eV.", "r²SCAN+U+rVV10 can choose the wrong magnetic order, or give one to a crystal that really has none."], "structure": {"cell": {"a": 3.277, "c": 15.614}, "sites": [["Ni", "3a", 0, 0, 0], ["O", "3a", 0, 0, 0.2779], ["H", "3a", 0, 0, 0.2159], ["Cl", "3a", 0, 0, 0.7625]], "relaxed_in": "r²SCAN+U+rVV10 (U = 2.4 eV on Ni)", "before_relaxation": {"source": "a calculated one from the Alexandria database", "space_group": "Cm", "cell": {"a": 5.738, "b": 3.323, "c": 6.102, "beta": 116.24}, "sites": [["Ni", "2a", 0, 0, 0], ["O", "2a", 0.2585, 0, 0.8402], ["H", "2a", 0.1666, 0, 0.6615], ["Cl", "2a", 0.7951, 0, 0.2753]]}}, "values": {"formation_energy_eV_per_atom": -1.114, "energy_above_hull_meV_per_atom": 42, "band_gap_eV": 3.34, "gap_is_direct": false, "least_direct_gap_eV": 3.68, "density_g_per_cm3": 3.81, "volume_Å3_per_atom": 12.1, "magnetic_order": "antiferromagnetic", "kind_of_order_is_decided_in_this_method": true, "net_moment_μB_per_formula_unit": 0.0, "dimensions_of_bonding": 2, "is_polar": true, "nearest_neighbours_Å": {"O–H": 0.97, "Ni–O": 2.08, "Ni–Cl": 2.41}, "neighbours": {"Ni": "3 O at 2.08 Å and 3 Cl at 2.41 Å [NiO₃Cl₃ octahedron, angles 84 to 104°]", "O": "1 H at 0.97 Å and 3 Ni at 2.08 Å", "H": "1 O at 0.97 Å, facing 3 Cl at 2.66 Å (O–H···Cl 135°)", "Cl": "3 Ni at 2.41 Å"}, "shortest_distances_of_other_pairs_Å": {"Ni–Ni": 3.28}, "lowest_mixture_of_other_formulas": [{"formula": "Ni2(OH)3Cl", "space_group": "R-3m", "share_of_atoms": 0.75, "formation_energy_eV_per_atom": -1.167, "structure_is_by_analogy": true}, {"formula": "NiCl2", "space_group": "R-3m", "share_of_atoms": 0.25, "formation_energy_eV_per_atom": -1.039, "structure_is_from": "the Materials Project"}], "energy_above_that_mixture_meV_per_atom": 21}, "measured": ["Measured on Ni(OH)Cl (C19 type, hexagonal 6-layer cell, R-3m): density 3.55 g/cm³ (X-ray density).", "Measured on Ni(OH)Cl (C19 type, hexagonal 6-layer cell, R-3m): density 3.57 g/cm³ (293 K, displacement in decalin)."], "notes_on_the_results": {"notes": ["The crystal's relaxation began in space group Cm with 4 atoms in the primitive cell, and ended within 0.03 Å of the higher symmetry of space group R3m.", "Through its 3 O and 3 Cl, Ni shares edges with 6 Ni.", "The strongest bonds, judged by their lengths, form layers, and the shortest contact between those is H–Cl at 2.66 Å. Between atoms other than H it is O–Cl at 3.41 Å.", "The crystal lies 42 meV per atom above another structure of this formula, one built by analogy with a form of CuOHCl, in space group P2_1/c. That structure has a formation energy of −1.156 eV per atom and 12.8 Å³ per atom, and is listed with 16 atoms in its primitive cell. On its own mesh of k-points, that structure's gap is 3.3 eV in r²SCAN+U+rVV10 (a full calculation may find another magnetic order, and a gap that differs by about 1 eV).", "Occupations of the d shells' natural orbitals, out of 1 for each spin, with U = 2.4 eV on Ni: Ni, majority 1.00 × 5 and minority 1.00 × 3, 0.15 × 2."]}, "run_times": {"relaxation_and_ground_state": ["The learned potential PET-OMat, first guess at the structure, which DFT may not use (4 atoms): 8 s on 4 vCPUs (AMD EPYC).", "r²SCAN+U+rVV10 single point, 20 runs: from 4 s (4 atoms, 108 k-points, light settings) to 18 s (8 atoms, 180 k-points, spin-polarised, light settings) on 4 vCPUs, summing to 3.1 min.", "r²SCAN+U+rVV10 single point (8 atoms, 250 k-points, spin-polarised, light settings): 16 s on 16 vCPUs (Intel Xeon).", "r²SCAN+U+rVV10 relaxation, 7 runs (spin-polarised): from 5 s (8 atoms, 98 k-points, 2 steps) to 68 s (8 atoms, 98 k-points, 10 steps) on 4 vCPUs, summing to 3.4 min.", "r²SCAN+U+rVV10 relaxation (8 atoms, 363 k-points, spin-polarised, 2 steps): 4 s on one H100 GPU.", "r²SCAN+U+rVV10 single point with band energies (8 atoms, 363 k-points, bands at 184 k-points, spin-polarised): 4 s on one H100 GPU.", "r²SCAN+U+rVV10 single point with band energies, 2 runs (8 atoms, 363 k-points, spin-polarised): 18 s (bands at 8 k-points) and 22 s (bands at 50 k-points) on 4 vCPUs (Intel Xeon).", "Together these used 33 vCPU-minutes and 7 s of an H100."]}}